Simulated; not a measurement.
{"formula": "CsRb2PtO4", "space_group": "Immm", "property": "refractive index and optical absorption", "method": {"name": "r²SCAN by independent particles, moved to HSE06's gap, without excitons, local fields, phonons or spin–orbit coupling", "program": "dft", "known_error": "We have no test on magnets, and in our tests on 54 other crystals with direct gaps over 1.2 eV, it missed the refractive index measured below the gap by 3% on average."}, "notes": ["Spin–orbit coupling, which is left out, may change the gap and this spectrum.", "The onsets share the error of HSE06's gap. In our one test on a magnet of a 4d or 5d metal HSE06's gap was about 2 eV wider than the measured one, and in 44 magnetic insulators of 3d metals it missed by 0.7 eV on average.", "The remaining notes are on the crystal's structure and ground state.", "With spin–orbit coupling a gap in r²SCAN is usually too narrow, so it needn't be nearer the real one than the gap without.", "The magnetic orders were compared without spin–orbit coupling, which is strong on Pt, and can change which is lowest.", "r²SCAN can choose the wrong magnetic order, or give one to a crystal that really has none."], "caution": "Some of these results are doubtful; see the notes after them.", "structure": {"cell": {"a": 4.206, "b": 6.573, "c": 12.469}, "sites": [["Cs", "2a", 0, 0, 0], ["Rb", "4j", 0.5, 0, 0.2734], ["Pt", "2c", 0.5, 0.5, 0], ["O", "8l", 0, 0.2023, 0.3925]], "relaxed_in": "r²SCAN", "starting_structure": "a calculated one from the Alexandria database"}, "values": {"refractive_index_at_long_wavelengths": 2.06, "electronic_permittivity": 4.22, "refractive_index_at_589_nm": 2.35, "refractive_index_at_589_nm_by_polarisation": {"along a": 1.82, "along b": 2.65, "along c": 2.51}, "birefringence_at_long_wavelengths": 0.547, "birefringence_at_589_nm": 0.832, "abbe_number": null, "onset_of_direct_absorption_at_1_per_μm_eV": 2.24, "onset_above_band_gap_eV": 0.07, "onset_of_direct_absorption_at_10_per_μm_eV": 2.42, "direct_absorption_at_589_nm_per_μm": 0, "efficiency_of_an_ideal_solar_cell_0.5_μm_thick_by_direct_absorption_percent": 12.4}, "ground_state": {"method": "r²SCAN", "program": "dft", "energy_above_hull_meV_per_atom": 0, "magnetic_order": "antiferromagnetic"}, "notes_on_the_results": {"notes": ["Every transition is moved up by 1.20 eV, which makes the least direct gap 2.22 eV, as in HSE06. The band gap in HSE06 is 2.18 eV, and without phonons nothing is absorbed between the two.", "The transition across r²SCAN's least direct gap is forbidden or nearly so: its Kane energy 2|p|²/m is under 0.01 eV. The first transition at that point whose mean Kane energy is 1 eV or more lies 1.61 eV higher.", "Some polarisation reaches 1 per μm at 2.23 eV, and at 2.41 eV all of them do, a spread of 0.17 eV. By axis, it is first reached at 2.26 eV along a, 2.23 eV along b and 2.40 eV along c.", "Up to 9 eV, the mean ε₂, smoothed by 0.1 eV, has 6 peaks, of which the lowest in energy and the most prominent are 1.2 at 2.4 eV, 8.9 at 3.1 eV, 5.8 at 3.9 eV and 6.6 at 8.6 eV.", "The mean index rises by 0.0911 from 656 to 486 nm, for an Abbe number of 14.9, which doesn't count, since the crystal absorbs at or near those wavelengths.", "Sunlight (AM1.5G) offers 11.0 mA/cm² above the band gap of 2.18 eV, of which a film 500 nm thick on a mirror, with no reflection at its front, absorbs 7.2. With only the radiative loss of a perfect absorber with that gap, a film's efficiency would be 12.4%. That is as uncertain as the absorption near the edge.", "The shift exceeds the gap that it corrects, so the strength of the absorption near the edge is uncertain. Where that absorption is strong, the index is uncertain too, even at long wavelengths. In a magnet one shift for all transitions is crude, and those within an ion's own shell, which colour many such crystals, are missing. If p, d or f levels of Pt form a band edge, spin–orbit coupling mixes them, which can brighten a weak or forbidden transition, though not one that parity forbids, and can shrink the spread between polarisations.", "The remaining notes are on the crystal's structure and ground state.", "Without a U, the gap in r²SCAN of a compound with moments on an open d shell can be several times too narrow."]}, "run_times": {"this_property": ["HSE06 single point with band energies (16 atoms, 30 k-points, bands at 4 k-points, spin-polarised): 46 s on 16 vCPUs (AMD EPYC).", "r²SCAN single point with independent-particle optics (16 atoms, 144 k-points, 72-point k-mesh for the optics, 145 bands, k·p interpolation between the k-points, spin-polarised): 55 s on 16 vCPUs (Intel Xeon).", "r²SCAN single point with independent-particle optics (16 atoms, 144 k-points, 1 k-point for the optics, 34 empty bands, spin-polarised): 38 s on 16 vCPUs (Intel Xeon).", "Together these used 37 vCPU-minutes."]}}